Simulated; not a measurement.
{"formula": "KMgP3O9", "space_group": "P-6c2", "property": "electronic permittivity and Born charges", "method": {"name": "HSE06 perturbation theory, with the ions held, on the structure from r²SCAN", "program": "dft", "known_error": "In our tests of HSE06 on 19 crystals without moments, the electronic permittivity was typically 2% from the measured one, and at worst 35% too low."}, "notes": ["The indices and the reflectance, at normal incidence, hold well below the gap and above the vibrations, and the polarisability is by Clausius and Mossotti's relation. A single permittivity is a mean over directions, and the single index and the reflectance follow from the mean electronic permittivity. The principal indices are listed lowest first, and the birefringence is their spread.", "Tensors have x along a and y in the plane of a and b, and a Born tensor is that of the atom at its site's listed position, with a row for each direction of the field. An element's sites are numbered in the structure's order.", "The structure's stability wasn't tested in HSE06.", "The remaining notes are on the crystal's structure and ground state.", "A real form can lie above another if it is made at high pressure or temperature. DFT can also misrank two forms, as r²SCAN puts rutile above anatase, and hcp Co above bcc.", "The gap in r²SCAN is typically 20 to 30% too narrow, by our tests."], "structure": {"cell": {"a": 6.623, "c": 9.822}, "sites": [["K", "2a", 0, 0, 0], ["Mg", "2c", "1/3", "2/3", 0], ["P", "6k", 0.4416, 0.049, 0.25], ["O", "6k", 0.4275, 0.2839, 0.25], ["O", "12l", 0.0741, 0.4115, 0.12]], "relaxed_in": "r²SCAN", "starting_structure": "a measured one from the Crystallography Open Database"}, "values": {"electronic_permittivity": 2.3, "refractive_index": 1.52, "principal_refractive_indices": [1.51, 1.522, 1.522], "birefringence": 0.013, "reflectance_below_the_gap": 0.042, "electronic_polarisability_Å3_per_formula_unit": 13.5, "electronic_permittivity_tensor": [[2.32, 0, 0], [0, 2.32, 0], [0, 0, 2.28]], "born_charges_e": [{"site": "K", "mean": 1.23, "tensor": [[1.27, 0, 0], [0, 1.27, 0], [0, 0, 1.14]]}, {"site": "Mg", "mean": 2.35, "tensor": [[2.2, 0, 0], [0, 2.2, 0], [0, 0, 2.63]]}, {"site": "P", "mean": 3.43, "tensor": [[3.18, 0.18, 0], [0.24, 4.06, 0], [0, 0, 3.06]]}, {"site": "O1", "mean": -1.66, "tensor": [[-1.18, 0.43, 0], [0.41, -3.03, 0], [0, 0, -0.78]]}, {"site": "O2", "mean": -1.48, "tensor": [[-1.51, -0.18, 0.59], [-0.16, -1.17, 0.15], [0.42, 0.11, -1.77]]}]}, "ground_state": {"method": "r²SCAN", "program": "dft", "energy_above_hull_meV_per_atom": 6, "magnetic_order": "none"}, "notes_on_the_results": {"notes": ["The remaining notes are on the crystal's structure and ground state.", "The crystal lies 6 meV per atom above another structure of this formula, one from our own calculations in space group R3."]}, "run_times": {"this_property": ["HSE06 single point (28 atoms, 18 k-points): 34 s on 16 vCPUs (Intel Xeon).", "HSE06 DFPT permittivity and Born charges with their ground state (28 atoms, 18 k-points, further k-points of its own for the field's response): 64 s on 32 vCPUs (Intel Xeon).", "Together these used 43 vCPU-minutes."]}}